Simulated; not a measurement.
{"formula": "AgIn5Se4S4", "space_group": "P-42m", "property": "lattice thermal conductivity", "of": {"temperature_K": 600}, "method": {"name": "the phonons' Boltzmann equation with three-phonon, four-phonon and isotope scattering, and wave-like tunnelling between branches, on forces from r²SCAN+rVV10", "program": "The DFT code, phono3py 4.13 and FourPhonon 1.3, with our own scripts for the force constants", "known_error": "In our test of r²SCAN near 300 K on 7 crystals with such strongly damped phonons, it was typically a factor of 1.4 from the measured value, and mostly too low."}, "notes": ["Se and S are ordered here on sites with like surroundings, over which a real sample may mix them at random. The conductivity is the ordered model's. Scattering by disorder is left out, so the disordered alloy's may be several times lower, above all where it mixes unlike masses.", "The conductivity is a mean over directions, for the perfect lattice as it is at 0 K, whether or not that survives to this temperature.", "The force constants were fitted to the forces in 100 randomly displaced supercells, with Born charges found by perturbation theory with r²SCAN.", "The strongest bonds set the cubic forces' share, which says little of a loosely held atom.", "The carriers' medians are weighted by the heat that each mode carries, and that of the free path needn't be the product of the other two. These medians follow whichever modes still carry the heat, so more scattering can raise them.", "The carriers' speed along a direction is only its part that way, and the figures that name no direction are of the mean.", "Branches are counted from the lowest at each wavevector.", "The phonons' mesh has 605 wavevectors, and a listed mode's share of the heat is that of all its equivalent wavevectors together. The modes nearest Γ also stand for the longer waves that the mesh misses, so their shares, and those of the lowest frequencies, depend on the mesh. The four-phonon rates are sampled at random, so the lifetime and share of a mode that is scattered mostly that way can be far off.", "Tunnelling between branches is in the conductivity, and is left out of the shares of the heat and of the medians.", "An element's sites are numbered in the order in which the structure lists them.", "Wavevectors q are in the reciprocal axes of the conventional cell.", "The remaining notes are on the crystal's structure and ground state.", "r²SCAN+rVV10 puts Cu's and Ag's filled d levels too high, so such a compound's gap is typically 0.6 to 1.1 eV too narrow, and can close."], "caution": "Some of these results are doubtful; see the notes after them.", "values": {"conductivity_W_per_m_K": 0.82, "conductivity_by_axis_W_per_m_K": {"a": 1.0, "b": 1.0, "c": 0.46}, "isotopically_pure_conductivity_W_per_m_K": 0.82, "conductivity_in_100_nm_grains_W_per_m_K": 0.69, "conductivity_by_axis_within_one_100_nm_grain_W_per_m_K": {"a": 0.86, "b": 0.86, "c": 0.35}, "frequency_below_which_heat_is_carried_in_100_nm_grains_cm-1": {"50%": 35, "90%": 80}, "percent_of_heat_by_the_lowest_three_branches_in_100_nm_grains": 49, "lattice_thermal_diffusivity_mm2_per_s": 0.54, "isochoric_heat_capacity_MJ_per_m3_K": 1.52, "heat_carriers": {"median_free_path_nm": 7.4, "median_speed_km_per_s": 1.4, "median_lifetime_ps": 5.5, "percent_of_heat_capacity_that_carries_half_the_heat": 1.2}, "heat_carriers_along_the_best_direction": {"median_speed_km_per_s": 1.1, "median_lifetime_ps": 3.8, "percent_of_heat_capacity_that_carries_half_the_heat": 1.3}, "heat_carriers_along_the_worst_direction": {"median_speed_km_per_s": 1.4, "median_lifetime_ps": 19, "percent_of_heat_capacity_that_carries_half_the_heat": 0.13}, "frequency_below_which_heat_is_carried_cm-1": {"50%": 27, "90%": 74}, "percent_of_heat_by_frequency_cm-1": {"0 to 10": 8, "10 to 20": 30, "20 to 30": 15, "30 to 40": 11, "40 to 50": 6, "50 to 60": 9, "60 to 70": 10, "70 to 80": 4, "80 to 90": 2, "90 to 100": 1, "over 100": 5}, "percent_of_heat_by_branch": {"1": 23, "2": 17, "3": 17, "4": 4, "5": 4, "6": 2, "7 to 42": 32}, "modes_that_carry_the_most_heat": [{"branch": 3, "at": "q = (1/11, 0, 0)", "equivalent_wavevectors": 4, "frequency_cm-1": 17, "speed_km_per_s": 3.0, "lifetime_ps": 31, "percent_of_heat": 5.7}, {"branch": 3, "at": "q = (1/11, 0, 1/5)", "equivalent_wavevectors": 8, "frequency_cm-1": 24, "speed_km_per_s": 2.7, "lifetime_ps": 13, "percent_of_heat": 3.6}, {"branch": 1, "at": "q = (1/11, 0, 0)", "equivalent_wavevectors": 4, "frequency_cm-1": 10, "speed_km_per_s": 1.8, "lifetime_ps": 50, "percent_of_heat": 3.4}, {"branch": 1, "at": "q = (1/11, 0, 1/5)", "equivalent_wavevectors": 8, "frequency_cm-1": 10, "speed_km_per_s": 1.3, "lifetime_ps": 50, "percent_of_heat": 3.1}, {"branch": 2, "at": "q = (1/11, 0, 0)", "equivalent_wavevectors": 4, "frequency_cm-1": 12, "speed_km_per_s": 2.1, "lifetime_ps": 30, "percent_of_heat": 2.7}, {"branch": 3, "at": "q = (0, 0, 1/5)", "equivalent_wavevectors": 2, "frequency_cm-1": 16, "speed_km_per_s": 2.7, "lifetime_ps": 30, "percent_of_heat": 2.5}, {"branch": 2, "at": "q = (1/11, 1/11, 0)", "equivalent_wavevectors": 4, "frequency_cm-1": 17, "speed_km_per_s": 2.2, "lifetime_ps": 27, "percent_of_heat": 2.2}, {"branch": 2, "at": "q = (1/11, 0, 1/5)", "equivalent_wavevectors": 8, "frequency_cm-1": 18, "speed_km_per_s": 2.1, "lifetime_ps": 12, "percent_of_heat": 2.0}], "heat_capacity_weighted_anharmonic_linewidth_percent_of_frequency": 5.5, "that_linewidth_without_four_phonon_scattering_percent": 2.9, "cubic_forces_at_classical_thermal_displacements_percent_of_harmonic": 28, "four_phonon_percent_of_heat_carrying_phonons_scattering": 38, "tunnelling_percent_of_conductivity": 20}, "structure": {"cell": {"a": 5.71, "c": 11.484}, "sites": [["Ag", "1a", 0, 0, 0], ["In", "1b", 0.5, 0.5, 0.5], ["In", "4m", 0, 0.5, 0.2566], ["Se", "4n", 0.2755, 0.2755, 0.1227], ["S", "4n", 0.2338, 0.2338, 0.6081]], "relaxed_in": "r²SCAN+rVV10", "starting_structure": "a calculated one, made by putting other elements into a structure from the Materials Project or the Crystallography Open Database and relaxing it with the learned potential PET-OMat"}, "ground_state": {"method": "r²SCAN+rVV10", "program": "dft", "energy_above_hull_meV_per_atom": 37, "magnetic_order": "none"}, "notes_on_the_results": {"notes": ["The conductivity would be 64% higher without four-phonon scattering, and 1% lower in the relaxation-time approximation.", "Our own correction for the longest sound waves, which phono3py's mesh samples poorly, gives 10% of the conductivity.", "The grains' walls are taken to scatter every phonon. The conductivity in grains includes 0.17 W/(m K) of tunnelling, which was calculated again with the walls' scattering added to the modes' widths. The values by axis within one grain include tunnelling.", "Tunnelling isn't calculated again for the mean values without four-phonon scattering and with one isotope of each element, but is held at 0.17 W/(m K).", "By the fitted force constants, the lowest optical mode at Γ is 33 cm⁻¹, moving the atoms mostly perpendicular to c, with 46% of its kinetic energy on Ag, 35% on Se and 16% on In (13% on In2); and the lowest mode of the waves that double the cell, at Z, is 20 cm⁻¹, moving the atoms mostly perpendicular to c, with 62% of its kinetic energy on In (48% on In2 and 13% on In1), 20% on Se and 13% on S. Under 40 cm⁻¹ the fit can be off by tens of cm⁻¹, and can hide a weak instability. A mode can be low because its atoms are heavy, so these shares needn't show which atom is held most loosely.", "At 600 K its phonons are strongly damped. Heat then also shifts their frequencies, which is left out, and can change the value by a third or more.", "A separate calculation of its harmonic spectrum, by frozen waves, found no imaginary mode at its own wavevectors."]}, "run_times": {"this_property": ["Drawing of randomly displaced supercells: 1 s on 4 vCPUs (AMD EPYC).", "r²SCAN+rVV10 single point, 104 runs: from 11 s (42 atoms, 6 k-points) to 39 s (70 atoms, 2×2×2 k-mesh) on 16 vCPUs, summing to 37 min.", "r²SCAN DFPT permittivity and Born charges with their ground state (14 atoms, 64 k-points, 216-point k-mesh for the density and further k-points of its own for the field's response): 74 s on 16 vCPUs (AMD EPYC).", "phono3py and FourPhonon, phonon Boltzmann transport with three-phonon scattering and randomly sampled four-phonon processes, after a fit of force constants to given forces (14 atoms, 605 three-phonon q-points): 4.1 min on 16 vCPUs (AMD EPYC).", "Together these used 11 vCPU-hours."]}}